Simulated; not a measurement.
{"material": "amorphous Si₆₃Ge₃₇ oxide", "family": "silicate glasses and oxynitrides", "design": {"base": "Si", "second": "Ge", "second_percent": 37, "third": null, "third_percent": 0, "fourth": null, "fourth_percent": 0, "nitrogen": 0}, "nominal_atomic_percent": {"Ge": 12.33, "O": 66.67, "Si": 21.0}, "method": "One cell of this glass, which learned potentials quenched from the melt and DFT then relaxed. One cell's values scatter about the glass's. Springs kept the hot anions from pairing. So fast a quench leaves more disorder than a real glass has, and the composition may really crystallise or unmix. VASP then calculated the cells in r²SCAN+rVV10 at one k-point, without spin. A cell counts as relaxed if no force is over 0.15 eV/Å. A learned potential proposes how the ions follow a strain or a field, and directions in which it slides are pinned. That can leave one cell's modulus a fifth too high. The moduli are Voigt's averages, an upper bound. Neighbours are counted within 1.32 times the cation's usual distance to its three nearest anions, and their means are over the cations. The mean bond length averages each kind of bond's median. The formation energy is from the elements' crystals and molecules, whose runs had their own cutoff and k-meshes, with no correction. The electrons' responses are plain r²SCAN's. The spectrum is of independent electrons on a finer mesh, with the empty bands raised by HSE06's shift. Tauc's line is fitted where α is 30,000 to 200,000 per cm, and no gap is given where it ends well below the cells' lowest transitions. The index is at 633 nm, from ε∞ in a finite field, with that spectrum's dispersion.", "check_against_measurements": {"summary": "Against measurements on dense films and bulk glasses of oxides and oxynitrides, this method's mean error, and its root-mean-square error in a change, were: density 1% low and 5% (45 cases); Young's modulus 18% low and 21% (29 cases); index 1% high and 3% (34 cases); dielectric constant κ 3% low and 37% (76 cases); Tauc gap 13% low and 23% (31 cases, and 1 with no value). Over amorphous materials of all sorts, they were 1% high and 2% for 50 bond lengths, and 1% high and 13% for 53 coordination numbers. No formation energy or thermal conductivity was compared.", "properties": {"density": {"bar": "met", "least_change_taken_as_resolved": "12%"}, "Young's modulus": {"bar": "missed, with an error in a change of 21% (23% among films), against a bar of 11% and 64% for predicting no change", "least_change_taken_as_resolved": "26%"}, "refractive index": {"bar": "missed, with an error in a change of 4.1% among films, against a bar of 3.5% and 19% for predicting no change", "least_change_taken_as_resolved": "7%"}, "dielectric constant κ": {"bar": "missed, with an error in a change of 37% (45% among films), against a bar of 15% and 90% for predicting no change", "least_change_taken_as_resolved": "57%"}, "Tauc gap": {"bar": "missed, with an error in a change of 23%, against a bar of 9% and 39% for predicting no change", "least_change_taken_as_resolved": "26%"}, "mean bond length": {"bar": "missed, with an error in a change of 2.7% among films, against a bar of 2% and 22% for predicting no change", "least_change_taken_as_resolved": "4%"}, "mean coordination number": {"bar": "missed, with an error in a change of 13% (15% among films), against a bar of 10% and 69% for predicting no change", "least_change_taken_as_resolved": "17%"}}}, "atoms_in_the_cell": {"Ge": 13, "O": 68, "Si": 21}, "density_g_per_cm3": 2.88, "youngs_modulus_gpa": 66.707, "mean_coordination": 4.0, "mean_bond_length_angstrom": 1.671, "formation_energy_ev_per_atom": -2.488, "bulk_modulus_gpa": 42.685, "shear_modulus_gpa": 26.908, "failures": [], "structure_from_the_learned_potential": {"cubic_cell_side_angstrom": 11.511, "positions_angstrom": {"Ge": [[9.733, 3.07, 9.416], [3.888, 1.415, 2.376], [8.582, 1.466, 1.653], [8.689, 7.06, 7.216], [8.997, 11.175, 6.027], [5.468, 4.076, 2.279], [2.554, 5.181, 2.23], [4.796, 3.798, 6.271], [4.22, 10.244, 10.81], [8.207, 8.203, 10.049], [9.958, 1.898, 4.287], [4.662, 6.293, 5.551], [0.735, 4.32, 8.062]], "O": [[5.453, 7.01, 4.188], [10.914, 2.385, 10.531], [5.394, 8.534, 1.923], [9.264, 0.795, 3.105], [3.705, 7.535, 6.291], [7.432, 0.388, 5.853], [2.86, 10.642, 0.328], [9.377, 5.476, 2.924], [4.505, 8.529, 10.948], [10.0, 7.949, 3.703], [2.288, 0.524, 7.535], [11.504, 2.448, 3.783], [9.327, 0.724, 0.284], [4.877, 2.661, 3.117], [3.896, 4.753, 5.062], [5.987, 2.615, 5.802], [2.358, 9.402, 7.525], [5.691, 10.94, 11.388], [10.472, 0.12, 9.523], [9.525, 10.368, 7.468], [6.115, 1.14, 7.964], [9.555, 9.302, 10.005], [6.934, 4.547, 3.079], [2.212, 1.816, 2.551], [5.667, 3.932, 0.53], [2.23, 2.058, 5.183], [7.524, 8.368, 3.293], [4.805, 0.209, 5.79], [8.567, 2.009, 8.613], [4.27, 5.323, 2.398], [11.391, 6.03, 4.526], [10.146, 0.952, 5.732], [11.252, 6.799, 1.754], [6.32, 5.143, 9.739], [7.826, 11.159, 9.314], [1.172, 7.949, 5.716], [8.81, 3.198, 1.728], [5.857, 6.484, 0.395], [7.846, 8.191, 8.298], [8.245, 5.536, 7.963], [0.899, 8.936, 0.543], [4.412, 1.473, 0.709], [8.583, 6.556, 10.403], [2.1, 4.385, 0.712], [3.846, 5.39, 10.575], [8.607, 4.058, 10.271], [1.651, 4.494, 9.52], [6.884, 1.124, 1.529], [6.552, 1.707, 10.457], [8.907, 3.294, 4.372], [3.93, 10.784, 9.178], [9.002, 9.928, 4.862], [5.528, 9.619, 4.375], [4.111, 11.426, 3.205], [1.414, 6.605, 11.075], [1.046, 2.758, 7.393], [1.043, 5.573, 6.893], [2.217, 6.916, 2.048], [7.114, 8.697, 11.298], [3.682, 2.84, 7.245], [1.805, 4.242, 3.488], [0.379, 0.058, 0.234], [10.426, 7.101, 6.899], [3.019, 9.831, 5.05], [10.542, 4.186, 8.361], [5.544, 5.347, 6.799], [8.094, 7.463, 5.63], [1.421, 10.367, 9.686]], "Si": [[5.737, 8.077, 0.407], [4.342, 10.681, 4.617], [9.334, 10.605, 9.053], [8.5, 4.141, 3.03], [6.07, 1.079, 6.347], [2.564, 8.676, 6.109], [5.927, 8.366, 3.441], [1.055, 7.367, 0.966], [10.709, 0.821, 10.954], [0.213, 6.666, 6.001], [2.343, 1.996, 6.822], [5.378, 5.203, 11.051], [7.255, 1.156, 9.104], [2.465, 10.698, 8.462], [5.9, 0.988, 0.246], [10.558, 6.532, 3.204], [2.247, 5.22, 10.822], [1.58, 2.656, 3.794], [8.657, 8.432, 4.428], [7.922, 5.33, 9.555], [1.353, 10.333, 11.325]]}}, "structure_relaxed_by_dft": {"cubic_cell_side_angstrom": 11.477, "positions_angstrom": {"Ge": [[9.708, 3.05, 9.373], [3.855, 1.404, 2.349], [8.546, 1.469, 1.67], [8.654, 7.027, 7.18], [8.976, 11.138, 6.022], [5.445, 4.061, 2.287], [2.539, 5.169, 2.227], [4.79, 3.792, 6.251], [4.214, 10.214, 10.782], [8.177, 8.169, 10.012], [9.921, 1.909, 4.31], [4.661, 6.282, 5.525], [0.734, 4.304, 8.025]], "O": [[5.448, 6.986, 4.156], [10.9, 2.389, 10.496], [5.362, 8.524, 1.91], [9.226, 0.801, 3.127], [3.697, 7.521, 6.254], [7.415, 0.39, 5.832], [2.865, 10.617, 0.35], [9.318, 5.487, 2.922], [4.486, 8.494, 10.905], [9.996, 7.942, 3.689], [2.289, 0.519, 7.507], [11.462, 2.454, 3.788], [9.294, 0.746, 0.288], [4.833, 2.647, 3.115], [3.897, 4.739, 5.028], [5.981, 2.61, 5.78], [2.352, 9.367, 7.51], [5.684, 10.912, 11.362], [10.45, 0.117, 9.509], [9.513, 10.316, 7.451], [6.084, 1.129, 7.945], [9.544, 9.251, 9.979], [6.892, 4.534, 3.115], [2.178, 1.806, 2.523], [5.669, 3.904, 0.54], [2.248, 2.035, 5.154], [7.513, 8.35, 3.252], [4.783, 0.213, 5.767], [8.548, 1.986, 8.563], [4.256, 5.321, 2.378], [11.354, 5.997, 4.508], [10.122, 0.958, 5.753], [11.22, 6.76, 1.739], [6.294, 5.115, 9.704], [7.808, 11.108, 9.288], [1.158, 7.935, 5.684], [8.772, 3.201, 1.75], [5.853, 6.455, 0.4], [7.808, 8.161, 8.262], [8.208, 5.499, 7.921], [0.895, 8.919, 0.551], [4.384, 1.481, 0.682], [8.563, 6.521, 10.364], [2.074, 4.365, 0.717], [3.835, 5.36, 10.556], [8.58, 4.027, 10.239], [1.643, 4.467, 9.49], [6.845, 1.132, 1.545], [6.553, 1.706, 10.429], [8.884, 3.317, 4.403], [3.932, 10.757, 9.149], [8.971, 9.906, 4.843], [5.52, 9.592, 4.366], [4.095, 11.383, 3.177], [1.42, 6.592, 11.039], [1.038, 2.743, 7.352], [1.059, 5.564, 6.868], [2.209, 6.908, 2.056], [7.092, 8.675, 11.263], [3.673, 2.839, 7.229], [1.8, 4.234, 3.492], [0.383, 0.072, 0.259], [10.394, 7.075, 6.88], [2.999, 9.81, 5.026], [10.503, 4.17, 8.308], [5.542, 5.343, 6.784], [8.064, 7.438, 5.59], [1.427, 10.352, 9.671]], "Si": [[5.718, 8.048, 0.405], [4.327, 10.649, 4.594], [9.322, 10.559, 9.036], [8.462, 4.144, 3.052], [6.05, 1.075, 6.327], [2.55, 8.655, 6.085], [5.916, 8.347, 3.418], [1.053, 7.351, 0.963], [10.684, 0.832, 10.936], [0.212, 6.644, 5.976], [2.343, 1.986, 6.793], [5.368, 5.173, 11.027], [7.237, 1.14, 9.072], [2.464, 10.668, 8.437], [5.881, 0.998, 0.245], [10.525, 6.513, 3.19], [2.237, 5.196, 10.79], [1.573, 2.645, 3.783], [8.639, 8.413, 4.396], [7.895, 5.296, 9.518], [1.355, 10.314, 11.31]]}}, "run_times": ["melt and quench on the learned potential PET-MAD-S 1.6 (with VASP's single points, to correct its pressure), 6 runs (99 to 102 atoms): 6,872 to 10,758 s each on 4 vCPUs (AMD EPYC).", "r²SCAN+rVV10 relaxation in VASP, 6 runs (99 to 102 atoms): 519 to 1,126 s each on 16 vCPUs (AMD EPYC, Intel Xeon).", "r²SCAN response to a field in VASP, 4 runs (99 to 102 atoms): 1,410 to 2,444 s each on 16 vCPUs (AMD EPYC, Intel Xeon).", "r²SCAN+rVV10 force constants in VASP, 4 runs (99 to 102 atoms): 1,139 to 3,195 s each on 16 vCPUs (AMD EPYC, Intel Xeon).", "r²SCAN+rVV10 elastic constants in VASP, 6 runs (99 to 102 atoms): 1,441 to 3,638 s each on 16 vCPUs (AMD EPYC, Intel Xeon).", "HSE06 levels in VASP, 4 runs (99 to 102 atoms): 204 to 320 s each on 16 vCPUs (AMD EPYC, Intel Xeon).", "r²SCAN optical spectrum in VASP, 4 runs (99 to 102 atoms): 504 to 1,107 s each on 16 vCPUs (AMD EPYC).", "r²SCAN response to a field in VASP (again, by damped steps, as the Born charges had missed their sum rule) (102 atoms): 3,718 s on 16 vCPUs (Intel Xeon)."]}